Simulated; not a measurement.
{"title": "an adsorbed AgCl taking Cl from the terrace, and leaving as AgCl₂, on Ag(111) with 4 Cl on the cell's terrace", "sort": "a metal adatom's uptake of a ligand, and its desorption", "process": "chemical etching, by neutral molecules or atoms in a vacuum, with no ions, light or solvent", "equation": "*AgCl + *Cl → AgCl₂(g)", "notation": "A star marks an atom or group that is bound to the metal, and (g) one molecule in the gas. The adatom is written with every ligand that touches it, whether or not that also touches the terrace.", "surface": "Ag(111), with one Ag adatom as *AgCl, and 4 further Cl on the terrace in each cell (3.5 per nm²). A learned potential relaxed 240 arrangements, and DFT 3 of the lowest that have just those ligands on the adatom, a further Cl near it and a whole terrace. The lowest that kept those ligands and the terrace in DFT began the search for paths. But the energies count from a form that r²SCAN+rVV10 puts about 0.06 eV lower. It came from a later check, which compared the minima that DFT had already met with any new ones that a learned potential proposed and DFT relaxed, with the further Cl at any distance. Another may be lower still.", "series": [{"series": "A metal's adatom takes a ligand from the terrace and desorbs (the element that it takes: Cl; the atoms of that element that it already has: 1; its other ligands, which are O atoms: 0; the atoms of that element on the cell's terrace: 4)", "what_changes": "the metal and its face", "here": "Ag on Ag(111)"}, {"series": "A metal's adatom takes a ligand from the terrace and desorbs (the metal and its face: Ag on Ag(111); the atoms of that element that it already has: 1; its other ligands, which are O atoms: 0; the atoms of that element on the cell's terrace: 4)", "what_changes": "the element that it takes", "here": "Cl"}, {"series": "A metal's adatom takes a ligand from the terrace and desorbs (the metal and its face: Ag on Ag(111); the element that it takes: Cl; the atoms of that element that it already has: 1; its other ligands, which are O atoms: 0)", "what_changes": "the atoms of that element on the cell's terrace", "here": 4}], "method": {"slab": "The slab was cut from the bulk crystal, with 4 atomic layers. The lowest 2 are held at the bulk's places. For this record DFT relaxed all but the 32 held atoms of the slab's 70 (Ag₆₅Cl₅), in a periodic cell of 11.53 by 11.53 Å at 120° (1.15 nm²) that is 22.5 Å high.", "dft": "Plane-wave PAW DFT, with a cutoff of 510 eV (around which the plane waves fade out), a 4×4 mesh of k-points shifted from Γ by 0.5 and 0.5 of a step, Gaussian smearing of 0.2 eV and a dipole correction. Each gas is one molecule in a box, at the same cutoff. Structures were converged on r²SCAN+rVV10's own forces, to 0.03 eV/Å unless a doubt says otherwise, by our optimiser, in which a learned potential only chooses the next point. Each energy is then a single point with a search for lower electronic states, magnetic ones included. The values in rev-vdW-DF2 and RPBE are such single points on r²SCAN+rVV10's structures, and not those methods' own minima or saddles. RPBE has no dispersion term, so can put a state that dispersion binds, as it does a large adsorbed molecule, far too high.", "search": "Paths were searched with the potential PET-MAD (PET-MAD-S 1.6, learned from r²SCAN without spin), with D3(BJ) added. From 4 choices of reacting atoms it relaxed 386 poses with the bonds half made, tried to climb from 25 of them to saddles, and drove the bonds from 40 other starts, and found 47 paths, repeats included. The choices were of these sorts: with Cl pulled along the terrace; with Cl pulled off the terrace. 4 of the lowest paths were then tried in DFT. The record gives the lowest, preferring those without side reactions. Each saddle has a negative curvature in DFT, and was followed down on both sides. A lower path, or another reaction altogether, may exist. Beside those counts, a second search from 56 new starts, with another learned potential, offered DFT two further paths. The path that is given came from it. The path leaves out a move of over 1 Å on the terrace. So a learned potential tried 76 hops, turns and uptakes, in search of a whole route, with any minima that the terrace's symmetry or an exchange of like atoms relates taken as one. DFT sized 1 route, by a few steps of relaxation at new minima, and across the proposed modes of new saddles.", "zero_point_terms": "They are harmonic, from the vibrations of 8 atoms at and around the reacting bonds, with all the others held.", "warnings": "The optimiser's points go through the program's interface for dynamics, which can warn of a trajectory's energy whenever the search jumps to an unrelated structure. A real change of electronic state at a given structure shows against its single point, and is then listed as a doubt."}, "known_errors": ["This sort of step hasn't been checked against measurements. In a related check of 14 measured bonds of H, O, Cl and I atoms to metals, r²SCAN+rVV10 overbound by a mean 12% (28% in the four with a halogen), where RPBE erred by 5%.", "In 25 such steps whose site and path were searched again, from other seeds and harder, the barrier moved by a mean 0.09 eV (16%). It fell by 0.1 to 0.2 eV in four, and rose by 0.1 to 0.5 eV in six. ", "Energies are electronic ones, extrapolated to no smearing, with no zero-point, thermal or entropy terms and no spin–orbit coupling. They hold for this slab and coverage, and the slab's size wasn't varied for this case.", "The adatom stands for one that a step edge, an ion or earlier etching has supplied, and the cost of making it isn't included. Real metals often etch through a thicker reacted layer, or as dimers and trimers, which weren't calculated."], "doubts": ["The leaving molecule has an open shell, for which semilocal DFT without spin–orbit coupling is less sure. That bears only on the energies to the gas.", "Some of these results are doubtful; see the notes after them."], "reacting_bonds": {"mechanism_searched": "The adatom binds one more Cl, which may also stay bound to the terrace. The path ends at the adsorbed AgCl₂, if that has a minimum, and the desorption is then given only as an energy.", "bonds_to_form": ["Ag65–Cl67"], "bonds_free_to_break_or_stay": ["Ag55–Cl67", "Ag60–Cl67"]}, "outcome": "One saddle was found on the path. The step's largest rise is from the surface before the step to the products apart. The path's end is barely a minimum, and would hardly last. At the path's end the new ligand is on 2 terrace atoms.", "values": [{"quantity": "barrier", "definition": "The energy of the saddle less that of the surface before the step. The path itself starts 0.06 eV above the latter, and no saddle between those two was converged.", "eV": {"r²SCAN+rVV10": 0.08, "rev-vdW-DF2": 0.08, "RPBE": 0.09}, "agreement": "The slab's 2 methods with dispersion span 0.00 eV.", "zero_point_term_to_add_eV": {"r²SCAN+rVV10": 0.0}}, {"quantity": "reverse barrier", "definition": "The energy of the saddle less that of the path's end.", "eV": {"r²SCAN+rVV10": 0.03, "rev-vdW-DF2": 0.03, "RPBE": 0.01}, "agreement": "The slab's 2 methods with dispersion span 0.00 eV.", "zero_point_term_to_add_eV": {"r²SCAN+rVV10": 0.0}}, {"quantity": "largest rise", "definition": "Each method's own largest rise from one state to a later one, between the reactants and the products, among the states that it calculated. In r²SCAN+rVV10 it's from the surface before the step to the products apart.", "eV": {"r²SCAN+rVV10": 3.73, "rev-vdW-DF2": 2.99, "RPBE": 1.73}, "agreement": "The slab's 2 methods with dispersion span 0.74 eV, or 20% of r²SCAN+rVV10's value.", "zero_point_term_to_add_eV": {"r²SCAN+rVV10": -0.01}}, {"quantity": "reaction energy", "definition": "The energy of the products apart less that of the surface before the step. It's negative where the step releases energy. The surface after is the lowest of 3 relaxed forms.", "eV": {"r²SCAN+rVV10": 3.73, "rev-vdW-DF2": 2.99, "RPBE": 1.73}, "agreement": "The slab's 2 methods with dispersion agree on the sign, and span 0.74 eV, or 20% of r²SCAN+rVV10's value. RPBE, without dispersion, has the same sign as r²SCAN+rVV10.", "zero_point_term_to_add_eV": {"r²SCAN+rVV10": -0.01}}, {"quantity": "reaction energy before anything leaves", "definition": "The energy of the path's end less that of the surface before the step. The path's end may not be the adsorbed product's lowest form.", "eV": {"r²SCAN+rVV10": 0.06, "rev-vdW-DF2": 0.05, "RPBE": 0.08}, "agreement": "The slab's 2 methods with dispersion agree on the sign, and span 0.01 eV. RPBE, without dispersion, has the same sign as r²SCAN+rVV10.", "zero_point_term_to_add_eV": {"r²SCAN+rVV10": 0.0}}, {"quantity": "desorption energy of what leaves", "definition": "The energy of the products apart less that of the path's end. It includes the surface's relaxation afterwards, and no barrier to it was searched for. The path's end may not be the adsorbed product's lowest form.", "eV": {"r²SCAN+rVV10": 3.67, "rev-vdW-DF2": 2.94, "RPBE": 1.65}, "agreement": "The slab's 2 methods with dispersion agree on the sign, and span 0.73 eV, or 20% of r²SCAN+rVV10's value. RPBE, without dispersion, has the same sign as r²SCAN+rVV10.", "zero_point_term_to_add_eV": {"r²SCAN+rVV10": -0.01}}, {"quantity": "reaction energy to the lowest adsorbed product found", "definition": "The energy of the lowest adsorbed product of a separate search, to which no path was calculated, less that of the surface before the step. In it the adatom is on 3 terrace atoms, and has Cl at 2.41 Å (on 2 terrace atoms) and Cl at 2.41 Å (on 2 terrace atoms).", "eV": {"r²SCAN+rVV10": -0.26, "rev-vdW-DF2": -0.27, "RPBE": -0.23}, "agreement": "The slab's 2 methods with dispersion agree on the sign, and span 0.01 eV, or 4% of r²SCAN+rVV10's value. RPBE, without dispersion, has the same sign as r²SCAN+rVV10."}, {"quantity": "desorption energy from the lowest adsorbed product found", "definition": "The energy of the products apart less that of this adsorbed product. No barrier to it was searched for.", "eV": {"r²SCAN+rVV10": 3.99, "rev-vdW-DF2": 3.26, "RPBE": 1.96}, "agreement": "The slab's 2 methods with dispersion agree on the sign, and span 0.73 eV, or 18% of r²SCAN+rVV10's value. RPBE, without dispersion, has the same sign as r²SCAN+rVV10."}], "rate_constants": {"about": "log₁₀ of rates in s⁻¹ over one saddle at one site, by harmonic transition-state theory. Each takes its method's energies, and r²SCAN+rVV10's quantum vibrations of the atoms that the zero-point terms cover, with those under 50 cm⁻¹ raised to that. The spread is that of the methods with dispersion. It isn't the whole error, since tunnelling, other paths, anharmonic motion and the other atoms' entropy are left out. None is given where a barrier is too low for the theory, or from a molecule that the method binds by under 3kT. They haven't been checked against measurements, and aren't rates of growth or etching.", "tables": [{"of": "From the surface before the step over the saddle. The products lie above this saddle, so the whole step can be far slower.", "rates": [{"celsius": 25, "log10_per_second": {"r²SCAN+rVV10": 10.8, "rev-vdW-DF2": 10.8, "RPBE": 10.6}, "spread_in_decades": 0.0}, {"celsius": 250, "log10_per_second": {"r²SCAN+rVV10": 11.4, "rev-vdW-DF2": 11.4, "RPBE": 11.3}, "spread_in_decades": 0.0}, {"celsius": 600, "log10_per_second": {"r²SCAN+rVV10": 11.7, "rev-vdW-DF2": 11.7, "RPBE": 11.6}, "spread_in_decades": 0.0}]}]}, "notes": ["In the surface after the step the other adsorbed Cl atoms are in the lowest arrangement that was relaxed for this record, so the energies to the gas include their rearranging.", "rev-vdW-DF2's values are less sure, since the program warned of the leaving gas (fractionally occupied shell)."], "states": {"about": "All of these are r²SCAN+rVV10's, unless a key names another method. An atom's number is its place in the cell, and a bonded neighbour is any atom within about 1.3 times the sum of the covalent radii, which at a saddle can be a mere contact. Energies count from the surface before the step, with any arriving gas far away. An imaginary wavenumber is from DFT's curvature along a direction that the optimiser's model gave, so its size is a lower limit. Atoms' moments are Hirshfeld's. Where a molecule has no bound empty level, its LUMO is a state of its box. A d band's centre is taken from 10 eV below the Fermi level to 5 eV above. The dipole is the whole cell's, and is positive where its positive end is on top.", "in_order": [{"state": "the surface before the step", "is": "a minimum", "energy_eV": 0.0, "lengths_Å": {"Ag65–Cl67": 3.04, "Ag55–Cl67": 2.68, "Ag60–Cl67": 2.66}, "bonded_neighbours_Å": {"Ag55": "Cl67 2.68, 9 Ag at 2.85 to 2.95", "Ag60": "Cl67 2.66, 9 Ag at 2.83 to 2.95", "Ag65": "Cl66 2.61, Ag56 2.69, Ag52 2.78, Ag53 2.80", "Cl67": "Ag60 2.66, Ag55 2.68, Ag56 2.71"}, "bader_charges_e": {"Ag55": 0.15, "Ag60": 0.14, "Ag65": 0.36, "Cl67": -0.55}, "work_function_eV": 5.44, "d_band_centres_from_the_fermi_level_eV": {"Ag55": -4.46, "Ag60": -4.45, "Ag65": -3.93}, "dipole_e_Å": -0.59}, {"state": "the path's start", "is": "a minimum", "energy_eV": 0.06, "lengths_Å": {"Ag65–Cl67": 3.3, "Ag55–Cl67": 2.65, "Ag60–Cl67": 2.61}, "other_bonds_since_the_reactants": "Ag58–Cl68, Ag61–Cl69 and Ag64–Cl70 formed, and Ag54–Cl69, Ag58–Cl70 and Ag61–Cl68 parted"}, {"state": "the saddle", "is": "a saddle", "energy_eV": 0.08, "lengths_Å": {"Ag65–Cl67": 2.72, "Ag55–Cl67": 3.19, "Ag60–Cl67": 2.65}, "angles_deg": {"Ag55–Cl67–Ag65": 105, "Ag60–Cl67–Ag65": 121}, "imaginary_wavenumber_per_cm": 34, "bonded_neighbours_Å": {"Ag55": "9 Ag at 2.82 to 2.91", "Ag60": "Cl67 2.65, 9 Ag at 2.85 to 2.91", "Ag65": "Cl66 2.62, Cl67 2.72, Ag56 2.70, Ag52 2.81, Ag53 2.81", "Cl67": "Ag60 2.65, Ag56 2.70, Ag65 2.72"}, "bader_charges_e": {"Ag55": 0.08, "Ag60": 0.15, "Ag65": 0.4, "Cl67": -0.55}, "work_function_eV": 5.48, "dipole_e_Å": -0.62, "other_bonds_since_the_reactants": "Ag58–Cl68, Ag61–Cl69 and Ag64–Cl70 formed, and Ag54–Cl69, Ag58–Cl70 and Ag61–Cl68 parted"}, {"state": "the path's end", "is": "a minimum", "energy_eV": 0.06, "lengths_Å": {"Ag65–Cl67": 2.66, "Ag55–Cl67": 3.8, "Ag60–Cl67": 2.69}, "bonded_neighbours_Å": {"Ag55": "9 Ag at 2.81 to 2.89", "Ag60": "Cl67 2.69, 9 Ag at 2.85 to 2.91", "Ag65": "Cl66 2.58, Cl67 2.66, Ag56 2.72, Ag53 2.80, Ag52 2.80", "Cl67": "Ag65 2.66, Ag60 2.69, Ag56 2.77"}, "bader_charges_e": {"Ag55": 0.03, "Ag60": 0.15, "Ag65": 0.42, "Cl67": -0.55}, "work_function_eV": 5.49, "dipole_e_Å": -0.62, "other_bonds_since_the_reactants": "Ag58–Cl68, Ag61–Cl69 and Ag64–Cl70 formed, and Ag54–Cl69, Ag58–Cl70 and Ag61–Cl68 parted"}, {"state": "the surface after the step", "is": "a minimum", "bonded_neighbours_Å": {"Ag55": "9 Ag at 2.83 to 2.89", "Ag60": "9 Ag at 2.83 to 2.92"}, "bader_charges_e": {"Ag55": -0.01, "Ag60": 0.01}, "work_function_eV": 5.33, "dipole_e_Å": -0.51}, {"state": "the leaving gas", "is": "a molecule of AgCl₂", "lengths_Å": {"Ag65–Cl67": 2.25}, "bonded_neighbours_Å": {"Ag65": "Cl66 2.25, Cl67 2.25", "Cl67": "Ag65 2.25"}, "bader_charges_e": {"Ag65": 0.67, "Cl67": -0.33}, "moments_muB": {"molecule": 1.0, "Cl66": 0.39, "Cl67": 0.39, "Ag65": 0.23}, "homo_lumo_gap_eV": {"r²SCAN+rVV10": 0.24}}]}, "structures": {"about": "Positions in Å of the reacting groups and the atoms that hold them, with the vacuum along +z. The minima and saddles are r²SCAN+rVV10's. The slab is periodic in its plane, so two bonded atoms may be printed a cell apart.", "the path's start": "Ag51 2.91 1.66 13.04; Ag52 1.42 4.18 12.95; Ag53 2.88 6.66 13.07; Ag55 5.77 1.62 13.05; Ag56 4.32 4.19 12.95; Ag60 7.25 4.18 13.04; Ag65 2.84 4.82 15.16; Cl66 2.02 2.38 15.34; Cl67 5.79 3.36 15.04", "the saddle": "Ag51 2.92 1.65 13.04; Ag52 1.44 4.20 13.04; Ag53 2.87 6.67 13.04; Ag55 5.77 1.65 13.03; Ag56 4.34 4.15 12.88; Ag60 7.23 4.16 13.05; Ag65 3.13 4.87 15.18; Cl66 1.96 2.53 15.28; Cl67 5.70 3.97 15.21", "the path's end": "Ag51 2.93 1.66 13.05; Ag52 1.44 4.19 13.03; Ag53 2.87 6.67 13.02; Ag55 5.77 1.64 12.99; Ag56 4.36 4.13 12.90; Ag60 7.22 4.14 13.05; Ag65 3.09 4.91 15.18; Cl66 2.05 2.56 15.32; Cl67 5.74 4.70 15.23"}, "notes_on_the_results": {"doubts": ["By the path's start, Ag58–Cl68 formed too. The equation doesn't show that, and the energies include it."]}, "run_times": ["search for an adatom's site with the learned potential PET-MAD and D3(BJ), 2 runs (70 atoms): 568 to 627 s each on 16 vCPUs (AMD EPYC).", "r²SCAN+rVV10 relaxation, with the learned potential PET-MAD choosing the steps, 12 runs (67 to 70 atoms): 102 to 360 s each on 16 vCPUs (AMD EPYC, AMD EPYC 9755, Intel Xeon, Intel Xeon 6975P-C).", "r²SCAN+rVV10 single point, with a search for lower electronic states, 14 runs (67 to 70 atoms): 484 to 1,738 s each on 16 vCPUs (AMD EPYC, AMD EPYC 9755, Intel Xeon, Intel Xeon 6975P-C).", "r²SCAN+rVV10 relaxations of a molecule in the DFT code, from several shapes and spins (3 atoms): 5,492 s on 8 vCPUs (Intel Xeon).", "starts for a second search with the learned potential PET-MAD and D3(BJ), 2 runs (70 atoms): 230 to 235 s each on 8 vCPUs (AMD EPYC).", "searches for saddles and their ends with a learned potential, and not DFT, 6 runs (70 atoms): 2 to 65 s each on one shared H100.", "single points on a second search's paths with the learned potential PET-MAD and D3(BJ), 2 runs (70 atoms): 48 to 50 s each on 4 vCPUs (AMD EPYC).", "search for the step's paths with the learned potential PET-MAD and D3(BJ), 2 runs (70 atoms): 478 to 937 s each on 16 vCPUs (AMD EPYC).", "r²SCAN+rVV10 search for saddles and their ends in the DFT code, with the learned potential PET-MAD choosing the steps (70 atoms): 1,902 s on 16 vCPUs (AMD EPYC).", "relaxations with the learned potential PET-MAD and D3(BJ) (67 atoms): 374 s on 8 vCPUs (AMD EPYC).", "r²SCAN+rVV10 relaxation of a molecule in the DFT code, with the learned potential PET-MAD choosing the steps, 2 runs (3 atoms): 165 to 674 s each on 8 vCPUs (Intel Xeon).", "r²SCAN+rVV10 single point of a molecule in the DFT code, with a search for lower electronic states, 2 runs (3 atoms): 106 to 147 s each on 8 vCPUs (Intel Xeon).", "rev-vdW-DF2 single point of a molecule in the DFT code, with a search for lower electronic states (3 atoms): 55 s on 8 vCPUs (Intel Xeon).", "RPBE single point of a molecule in the DFT code, with a search for lower electronic states (3 atoms): 25 s on 8 vCPUs (Intel Xeon).", "rev-vdW-DF2 single point, with a search for lower electronic states, 2 runs (70 atoms): 300 to 616 s each on 16 vCPUs (AMD EPYC, AMD EPYC 9755).", "RPBE single point, with a search for lower electronic states, 2 runs (70 atoms): 514 to 902 s each on 16 vCPUs (AMD EPYC 9755, Intel Xeon).", "rev-vdW-DF2 single points on 3 structures in the DFT code, with a search for lower electronic states (70 atoms): 995 s on 16 vCPUs (AMD EPYC).", "RPBE single points on 3 structures in the DFT code, with a search for lower electronic states (70 atoms): 1,166 s on 16 vCPUs (Intel Xeon).", "r²SCAN+rVV10 force constants by finite differences in the DFT code, 4 runs (67 to 70 atoms): 1,872 to 6,978 s each on 16 vCPUs (AMD EPYC 9755, Intel Xeon).", "r²SCAN+rVV10 force constants by finite differences in the DFT code (3 atoms): 231 s on 8 vCPUs (Intel Xeon).", "relaxations with a learned potential, and not DFT (70 atoms): 1 s on one shared H100.", "r²SCAN+rVV10 rough relaxation of a proposed saddle across its mode in the DFT code, with the learned potential PET-MAD choosing the steps (70 atoms): 228 s on 16 vCPUs (AMD EPYC 9755)."]}